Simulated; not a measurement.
{"formula": "BeSiAsP", "space_group": "I2_12_12_1", "property": "point defect", "of": {"defect": "Cr on Be's site"}, "method": {"name": "HSE06 supercell at one k-point, with the atoms held where r²SCAN left them after a search in PBEsol, and corrected for its size", "program": "VASP 6.6.1, with our DFT code for the band gap and the permittivities, and pydefect 0.10.1 for the correction", "known_error": "Twelve levels of V to Ni in five semiconductors, none an oxide or halide, lay 0.2 eV too near the valence band on average and up to 0.75."}, "notes": ["Charges from +4 to −2 were calculated, in a supercell of 48 atoms whose images lie 9.8 Å apart. There, at one mean-value k-point, away from Γ, VASP relaxed 38 defect structures with PBEsol, and then, with r²SCAN, the best at each charge that the defect held. A relaxation stops, often at its first step in the second functional, once it is predicted to gain under 4 meV more in the first or 8 meV in the second, and that gain is counted. One that runs out of steps may have up to 50 meV left. The size correction (after Kumagai and Oba) uses a static permittivity of 10.1 to 10.5 by axis.", "VASP then ran HSE06 on five of the defect's structures and on the perfect cell, with the atoms held. Those are the states that were stable in r²SCAN or might become so, with any other spin that lay lowest in PBEsol but that neither of the two could hold, and the hybrid hasn't tested any other charge. The valence-band top is the perfect cell's highest level, moved by r²SCAN's step from its k-point to the true top, and the gap of 1.5 eV is HSE06's by our DFT code.", "Where Cr has a partly filled d or f shell, its levels are less sure, since its structures and spins come from semilocal functionals, and a hybrid too can misplace such a shell.", "Only the nearest neighbours are listed, so longer bonds may be left out.", "The remaining notes are on the crystal's structure and ground state.", "The gap in r²SCAN is typically 20 to 30% too narrow, by our tests."], "caution": "Some of these results are doubtful; see the notes after them.", "structure": {"cell": {"a": 5.221, "b": 5.233, "c": 10.416}, "sites": [["Be", "4c", 0, 0.25, 0.119], ["Si", "4c", 0, 0.25, 0.6213], ["As", "4a", 0.7692, 0, 0.25], ["P", "4b", 0.25, 0.0107, 0]], "relaxed_in": "r²SCAN", "starting_structure": "a calculated one from the Open Quantum Materials Database"}, "values": {"host_band_gap_eV": 1.53, "stable_charges": [1, 0, -1], "transition_levels": [{"charges": "+1/0", "above_valence_band_eV": 0.54, "below_conduction_band_eV": 0.99}, {"charges": "0/-1", "above_valence_band_eV": 1.35, "below_conduction_band_eV": 0.18}]}, "ground_state": {"method": "r²SCAN", "program": "our DFT code", "energy_above_hull_meV_per_atom": 8, "magnetic_order": "none"}, "notes_on_the_results": {"notes": ["As the Fermi level rises through the gap, the defect's charge goes from +1 to 0, then −1. (+1/0) lies 0.54 eV above the valence-band top and 0.99 eV below the conduction-band bottom. (0/−1) lies 1.35 eV above the valence-band top and 0.18 eV below the conduction-band bottom.", "Counting from the valence-band top, the study from r²SCAN's energies, in the same gap, has (+1/0) at 0.76 eV; (0/−1) at 1.37 eV.", "At a charge of +1, with three unpaired electrons and 86% of the atoms' spin on one Cr, it has 2 P at 2.32 Å and 2 As at 2.43 Å, where Be had 2 P at 2.19 Å and 2 As at 2.24 Å. At a charge of 0, with four unpaired electrons and 91% of the atoms' spin on one Cr, it has 2 P at 2.33 Å and 2 As at 2.46 Å, where Be had 2 P at 2.19 Å and 2 As at 2.24 Å. At a charge of −1, with five unpaired electrons and 91% of the atoms' spin on one Cr, it has 2 P at 2.35 Å and 2 As at 2.46 Å, where Be had 2 P at 2.19 Å and 2 As at 2.24 Å.", "In HSE06 some of the charge is in a band at a charge of +4, so that state is left out.", "Another form of this crystal is 5 meV per atom lower, so this one may be unstable to a distortion that this supercell can't hold."]}, "run_times": {"this_property": ["Our DFT code, r²SCAN single point (8 atoms, 72 k-points): 6 s on 4 vCPUs (AMD EPYC).", "Our DFT code, HSE06 single point with band energies, 2 runs (8 atoms, 5×5×5 k-mesh): 47 s (bands at 2 k-points) and 49 s (bands at 1 k-point) on 16 vCPUs (AMD EPYC).", "Our DFT code, r²SCAN single point with band energies (8 atoms, 128 k-points, bands at 4 k-points): 9 s on 4 vCPUs (AMD EPYC).", "Our DFT code, r²SCAN DFPT Γ-point phonons, permittivity and Born charges with their ground state (8 atoms, 144 k-points, 9×9×9 k-mesh for the density and further k-points of its own for the field's response): 36 s on 16 vCPUs (AMD EPYC).", "pydefect, finite-size charge corrections, 41 runs: 2 to 3 s each on 4 vCPUs (AMD EPYC), summing to 92 s.", "Its runs, timed or not, include those on the perfect crystal, and the semilocal search for the defect's structures."]}}